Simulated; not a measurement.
{"formula": "Ga2S3", "space_group": "P6_1", "property": "point defect", "of": {"defect": "Ga vacancy", "site": ["Ga", "6a", 0.0055, 0.3316, 0]}, "method": {"name": "r²SCAN supercell at one k-point, searched from several starting structures in PBEsol, corrected for its size, and set against HSE06's band edges", "program": "VASP 6.6.1, with our DFT code for the band edges and the permittivity, and pydefect 0.10.1 for the correction", "known_error": "This sort of defect wasn't checked systematically, but donors' levels deeper than 0.1 eV were 0.4 eV from measured ones on average, and anion vacancies' 0.6 eV; formation energies were 0.5 eV off for Schottky and Frenkel pairs, nearly all in halides, and a like calculation of neutral oxygen vacancies was 0.8 eV off."}, "notes": ["At a charge of −1 or above, the vacancy's holes can bond the anions around it in many ways. So further starting structures brought those anions together, or moved one towards the empty site. The most promising new structures, if any, were also relaxed in r²SCAN, and count where it finds them clearly lower. A still lower one isn't ruled out.", "The remaining notes are on the crystal's structure and ground state.", "The gap in r²SCAN is typically 20 to 30% too narrow, by our tests."], "caution": "Some of these results are doubtful; see the notes after them.", "structure": {"cell": {"a": 6.477, "c": 18.14}, "sites": [["Ga", "6a", 0.0055, 0.3316, 0], ["Ga", "6a", 0.0183, 0.364, 0.6636], ["S", "6a", 0.0014, 0.3457, 0.872], ["S", "6a", 0.0149, 0.3337, 0.5363], ["S", "6a", 0.0138, 0.6744, 0.7113]], "relaxed_in": "r²SCAN", "starting_structure": "a calculated one from the Materials Cloud three-dimensional crystals database, as copied in the data set Massive Atomic Diversity"}, "values": {"host_band_gap_eV": 2.93, "stable_charges": [2, 1, -1, -2, -3], "further_charges_may_be_stable": true, "transition_levels": [{"charges": "+2/+1", "above_valence_band_eV": 0.59, "below_conduction_band_eV": 2.33}, {"charges": "+1/-1", "above_valence_band_eV": 0.72, "below_conduction_band_eV": 2.2}, {"charges": "-1/-2", "above_valence_band_eV": 1.78, "below_conduction_band_eV": 1.15}, {"charges": "-2/-3", "above_valence_band_eV": 2.06, "below_conduction_band_eV": 0.87}], "formation_energy_with_fermi_level_at_valence_band_top_eV": {"+3": 1.01, "+2": 0.86, "+1": 1.46, "0": 2.2, "-1": 2.9, "-2": 4.68, "-3": 6.74}, "formation_energy_with_fermi_level_in_mid_gap_eV": 1.44, "growth_for_these_energies": {"favours_the_defect": "most", "chemical_potentials_from_elements_at_0_K_eV": {"Ga": -2.03}, "in_equilibrium_with": ["elemental S"]}, "opposite_growth": {"chemical_potentials_from_elements_at_0_K_eV": {"Ga": -0.6}, "in_equilibrium_with": ["solid GaS from the Materials Project"], "adds_to_formation_energy_eV": 1.43}, "unpaired_electrons": {"+2": 1, "+1": 0, "-1": 0, "-2": 1, "-3": 0}, "capture_of_a_carrier": {"charge_before": -2, "captures": "hole", "zero_phonon_line_eV": 1.78, "relaxation_energy_eV": 1.27, "mean_phonon_energy_meV": 10, "huang_rhys_factor": 125.7, "classical_barrier_to_nonradiative_capture_eV": 0.05, "emission_peak_if_radiative_eV": null, "emission_width_at_300_K_eV": null}}, "ground_state": {"method": "r²SCAN", "program": "our DFT code", "energy_above_hull_meV_per_atom": 0, "magnetic_order": "none"}, "notes_on_the_results": {"notes": ["Charges from +3 to −3 were calculated, in a supercell of 90 atoms whose images lie 11.2 Å apart. There, at one mean-value k-point, away from Γ, VASP relaxed 45 defect structures with PBEsol, and then, with r²SCAN, the best at each charge that the defect held. A relaxation stops, often at its first step in the second functional, once it is predicted to gain under 4 meV more in the first or 8 meV in the second, and that gain is counted. One that runs out of steps may have up to 50 meV left. The size correction (after Kumagai and Oba) uses a static permittivity of 8.5 to 10.9 by axis. Of two sites it is on the one that is lowest at a charge of −3, by 0.04 eV in PBEsol. Its other charges were started only there, and on another site its levels may differ.", "Aligned by the mean electrostatic potential, HSE06's valence-band top lies 0.42 eV below r²SCAN's, and its conduction-band bottom 0.20 eV above r²SCAN's, whose gap is 2.31 eV with the supercell's settings. Unless it is said below, a deep level stays put while those edges move, so its depth changes by that edge's shift.", "The level (+1/−1) takes more than one electron at once, but there the charge 0 lies 0.02 eV higher, so near that a negative U isn't shown.", "At a charge of −3, its 4 nearest S (at first 2.20 to 2.33 Å away) move about 0.05 Å inwards. At a charge of −2, with one unpaired electron and 68% of the atoms' spin on one S, its 4 nearest S (at first 2.20 to 2.33 Å away) move by up to 0.1 Å outwards and 0.4 Å inwards. At a charge of −1, one S atom nearby moves 1.2 Å towards the site, and then has 1 S at 2.09 Å and 1 Ga at 2.31 Å. At a charge of +1, one S atom nearby moves 3.0 Å, into the empty site, and then has 2 S at 2.00 to 2.19 Å. At a charge of +2, with one unpaired electron and 71% of the atoms' spin on two S, one S atom nearby moves 2.4 Å, into the empty site, and then has 2 S at 1.99 to 2.17 Å.", "At a charge of −2 the defect can capture a hole from the valence-band top, which frees 1.78 eV. The atoms then move, by 6.6 amu^½ Å in mass-weighted distance, and give 1.27 eV to phonons, so the emission peaks at 0.51 eV. Of that relaxation, 0.11 eV is the correction for the cell's size, mostly for the ions' polarisation beyond it. The motion and its forces are only those within the cell. By the forces that set off that motion, the phonons' mean energy is 10 meV, and so the Huang–Rhys factor is 126. That makes the band 0.27 eV wide at half its height in the cold, and 0.61 eV at 300 K. The two states' parabolas cross 0.05 eV up, which is the classical barrier to capture without light. Any error in HSE06's gap passes into these energies. Stiff modes rule the phonons' mean energy, so the Huang–Rhys factor is a lower bound. By these energies so much of what the capture frees goes to phonons that it would hardly give light, so its peak and width are only for information. In our tests in GaN, this method's emission peaks were 0.15 to 0.9 eV too low.", "With the Fermi level less than 0.68 eV below the conduction-band bottom its energy is below zero, so it would form until it had pushed the Fermi level back.", "The size correction reaches 1.7 eV, so the energy at a charge of −3 is less sure. Only the nearest neighbours are listed, so longer bonds may be left out. HSE06 often makes so wide a gap too narrow, by a few tenths of an eV or, in the widest, by over 2 eV, so levels may lie further from one edge or both than is given, and one just inside the true gap may be missed. The edges' error also passes into the formation energies of charged states, and of those with a shallow or localised carrier."]}, "run_times": {"this_property": ["Our DFT code, r²SCAN single point (30 atoms, 32 k-points): 25 s on 4 vCPUs (AMD EPYC).", "Our DFT code, HSE06 single point with band energies (30 atoms, 32 k-points, bands at 2 k-points): 3.2 min on 32 vCPUs (AMD EPYC).", "Our DFT code, r²SCAN single point with band energies (30 atoms, 50 k-points, bands at 4 k-points): 13 s on 16 vCPUs (AMD EPYC).", "Our DFT code, r²SCAN DFPT Γ-point phonons, permittivity and Born charges with their ground state (30 atoms, 50 k-points, further k-points of its own for the field's response): 4.8 min on 16 vCPUs (AMD EPYC).", "pydefect, finite-size charge corrections, 52 runs: 1 to 4 s each on 4 vCPUs, summing to 2.4 min.", "Its runs, timed or not, include those on the perfect crystal, and any on an element, but not those behind its hull of competing phases."]}}